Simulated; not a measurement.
{"formula": "RuAsSe", "space_group": "P2_1/c", "property": "electric field gradients and quadrupole couplings", "method": {"name": "r²SCAN", "program": "dft", "known_error": "In our tests on 74 crystals, 83 quadrupole couplings of various elements lay typically 10% from the measured ones, and within 25% four times in five, though small ones can be far off."}, "notes": ["The gradients are for atoms at rest. Vzz is the tensor's principal value of largest size. A coupling is the size of eQVzz/h, for the isotope's tabulated quadrupole moment Q (Stone, IAEA, INDC(NDS)-0833, 2021)."], "caution": "The crystal's structure or ground state is in some doubt; see the notes after the results.", "values": {"sites": {"Ru": {"Vzz_1e21_V_per_m2": -7.98, "asymmetry": 0.15, "isotope": "101Ru", "quadrupole_coupling_size_MHz": 88.7, "highest_NQR_line_MHz": 26.5}, "As": {"Vzz_1e21_V_per_m2": 25.6, "asymmetry": 0.16, "Vzz_axis": "towards a neighbouring Se", "isotope": "75As", "quadrupole_coupling_size_MHz": 193, "highest_NQR_line_MHz": 96.8}, "Se": {"Vzz_1e21_V_per_m2": -10.8, "asymmetry": 0.15}}}, "structure": {"cell": {"a": 6.104, "b": 6.087, "c": 6.173, "beta": 112.47}, "sites": [["Ru", "4e", 0.225, 0.0022, 0.2064], ["As", "4e", 0.3549, 0.1316, 0.6218], ["Se", "4e", 0.1599, 0.6274, 0.3136]], "relaxed_in": "r²SCAN", "starting_structure": "a calculated one from the Materials Project"}, "ground_state": {"method": "r²SCAN", "program": "dft", "energy_above_hull_meV_per_atom": 60, "magnetic_order": "none"}, "notes_on_the_results": {"notes": ["By Löwdin's projections, As's p orbital along the axis of Vzz holds 0.89 electrons, and the two across it 1.22 each on average. These counts move charge from anions to cations, so they compare only between sites with like neighbours, and to about 0.03 electron. In our tests such counts followed large changes of a gradient, but not always those of about 10%.", "The remaining notes are on the crystal's structure and ground state.", "The crystal lies 60 meV per atom above another structure of this formula, one from our own calculations in space group P2_1/c too but with its atoms arranged differently.", "At its size, the gap in r²SCAN is typically 20 to 40% too narrow, by our tests, and can be under half the real one."]}, "run_times": {"this_property": ["r²SCAN single point with electric field gradients (12 atoms, 180 k-points): 26 s on 4 vCPUs (AMD EPYC).", "r²SCAN single point (12 atoms, 180 k-points): 36 s on 4 vCPUs (AMD EPYC).", "Together these used 4.1 vCPU-minutes."]}}